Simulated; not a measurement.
{"film": "RuAl", "face": "RuAl(100)", "precursor": "[RuCl2(CO)3]2", "co_reactants": ["AlH3(N(CH3)3)"], "about": "A calculated cycle of thermal atomic layer deposition (ALD), in growth on one face of the film itself, so it says nothing of nucleation on another material. Its values are calculated, and use a measurement only where they say so. The precursor and the process may never have been tried, and volatility wasn't calculated. * marks an adsorbed species, (g) a gas and (s) a solid. Formulas show which atoms are joined, and no multiple bonds.", "caveat": "In rev-vdW-DF2's tests of this slab with Cl, CO and an adatom, a finer k-mesh than the energies' moved an energy of adsorption by up to 0.02 eV (0.9%), a wider cell (where the site was the same) by 0.02 eV (0.9%), and more held layers by 0.02 eV (1.2%), where the percentages are of those energies' mean size.", "series": ["Thermal ALD on RuAl(100) with AlH3(N(CH3)3), in which the metal's precursor changes", "Thermal ALD on RuAl(100) from [RuCl2(CO)3]2, in which the co-reactant changes", "Thermal ALD from [RuCl2(CO)3]2 and AlH3(N(CH3)3), in which the film or its face changes"], "conditions": "[RuCl2(CO)3]2 at 10 Pa for 2 s, then AlH3(N(CH3)3) at 100 Pa for 10 s, each followed by 5 s in vacuum. Single RuCl2(CO)3 units are in equilibrium with larger molecules, which are taken to land as such units with no barrier.", "method": {"slab": "The slab was cut from the crystal at rev-vdW-DF2's lattice (a = 2.993 Å), and is 8.8 Å thick, with its lowest 57% of atoms held and Al outermost. In rev-vdW-DF2 it had the lowest surface energy of 8 endings of 5 low-index faces that aren't polar, each in its smallest cell, at chemical potentials midway between those of the film's equilibria with its two neighbouring solids.", "dft": "Plane-wave PAW DFT in our DFT code. Each adsorbed fragment and each step was calculated alone on a slab about 11 to 14 Å wide. Learned potentials proposed poses and paths, and rev-vdW-DF2 gave the structures and the adsorbates' harmonic vibrations. r²SCAN+rVV10, optB88-vdW and RPBE are single points on those. optB88-vdW is close kin to rev-vdW-DF2, so their agreement shows little. RPBE has no dispersion, and can leave a molecule unbound on those structures, which acts as a false barrier to its landing, so its kinetics means little for bulky precursors.", "network": "The steps were listed by rule: the loss of each ligand, the scissions of small fragments, chosen transfers of H and of ligands, and the ways to volatile products. A step outside that list may be faster. A metal complex or silane that any of our cycles doses is taken only in the pose in which it lands, even where a step makes it on the face. Some have a form that is lower by 0.2 to about 2 eV, so such a step can be far too slow. A larger ligand breaks down only by the one or two routes that a rough search with the learned potential PET-MAD found easiest, and takes H in one order. That choice matters: for one Ru precursor, adding other cycles' carbon fragments cut the growth 7 to 600 times, and the precursor's own deposition thousands of times. The co-reactant by itself runs on all this cycle's steps, which depend on the precursor's ligands, so its own deposit, and whether growth counts as self-limited, can differ greatly between cycles on one face.", "rates": "Harmonic transition-state theory, on the adsorbates' own modes less a saddle's lowest, with those under 50 cm⁻¹ raised to that, and ideal gases with their full entropy. There's no tunnelling, and equivalent paths count once. Diffusion and a molecule's landing in its adsorbed state are assumed to have no barrier. An atom joins or leaves a solid, with no barrier, as a bare adatom. On a flat face a lone one usually lies well above the solid, so the last ligand may leave more easily at a real step or island. A metal atom can also do so with one of the face's O, as at a kink, and in a further run with one halogen. Either can give etching, which may or may not be real. Where DFT's layers of a compound film's own elements, or of Al or Zn, gather into islands, atoms also pass straight between those and the solids, which can speed etching as well as growth, though a step's values are a lone adatom's. Other atoms first have to leave theirs.", "simulation": "Our own mean-field rate equations, with 15 sites a nm² and nothing fitted to measurements, ran from the clean face for up to 100 cycles. Residues can go on building up for thousands, so even a growth that isn't marked as still changing may later fall, or stop. By-products never return, one with a metal, Si or B but no C or H leaves no faster than its vapour pressure in that functional allows (where it isn't also a reactant, and the calculated solids and 100 Pa of O2 can make it up; RPBE's is often many powers of ten above the others', and can give false etching), and the face keeps its structure. In a cycle, residues stay on top and block the face, and a solid that their chemical potentials favour is only noted. The precursor was also run by itself, on the steps that all its cycles on this face share, and once more with its metal's carbides, nitrides, oxides and phosphides free to grow and one atomic layer of the film within reach. Any carbon of its own can also become graphite, with no barrier, in a third such run, and in no other. In those three its own O, and its N except on a nitride, are crowded as its other fragments are. No other solid has a surface of its own, so the model can miss the growth of an oxide that ends a real window. The cycles ended sooner only where they repeated exactly, or were very slow to integrate. Any others are marked as still changing if their deposit varied by over 5% plus 0.005 atoms a nm² in the last 30, unless they swing. A swing's mean can depend on the time steps. The metal and each calculated compound of the film's two elements can grow, with no barrier to nucleation or to mixing, though a bare metal atom reaches a compound only through its pure solid, and one atomic layer of the earlier film can react in each cycle, or in the whole of a reactant's run by itself. Many windows rest on that depth. Bare foreign adatoms that are under 1e-20 a site name no solid, unless the face also holds islands of them, or bare carbon chains. A gas whose solids weren't calculated is assumed to have another halide's vapour pressure: RuCl3 takes RuI3's. In rev-vdW-DF2 at 300 °C, 37 pairs of one metal's like chlorides, bromides and iodides, of which at least one was under 100 Pa, differed by a mean 0.8 powers of ten (6% of the free energy of vaporisation), and Mo's and Rh's fluorides by up to 4.", "crowding": "A fragment's binding weakens as in DFT's layers of it, or of one with the same two or more atoms other than H, and steeply beyond the densest, which a small cell can make too sharp for a large ligand. Any other, and NH3, is raised by the layer's spreading pressure times its van der Waals footprint, and if it's volatile by at most its binding. Any attraction in DFT's layers is left out, unless single atoms gather into islands. A gas with a calculated vapour pressure counts as volatile above 1e-4 Pa, a sharp switch that can itself start or stop the growth. Only this cycle's own layers lend their curves, so another cycle on this face may crowd the same fragment differently. A molecule that may lie on top of the layer takes almost no room, so one that evaporates slowly can pile up past a layer. A metal complex's saddle is raised as its reactants are, and any other by the mean of its two sides. There are no hydrogen bonds between unlike species, so NH3 and H2O are hindered too much. In 5678 of our rev-vdW-DF2 calculations of a fragment or a saddle in a layer of another, made after this rule was chosen, the mean rise was 0.52 eV, and 0.80 eV by this rule, whose mean error was 0.50 eV (77% of the rises' mean size). 40% of those layers were of O, CO, Cl or F, and 75% on pure metals. A full layer can jam, since a step's products need their whole size in it, which can give a false lack of growth. Growth can be very sensitive to those sizes: making one residue 7% smaller cut one cycle's a hundredfold, and giving fragments that differ only in H their own sizes, in place of one, moved some onsets by over 200 K, in several functionals alike. The model also assumes that H crowds only H, that bare metal atoms crowd only each other, that a co-reactant's own O, N, halogen, Si, B, Al or Zn species crowd only each other (but for O beside a halide or oxide precursor), and that all the rest crowd each other. In DFT's layers those groups do crowd each other. The assumption stands in for a real layer's defects and for reactions on top of it, so the groups' amounts can add up to more than a real face holds. One further run has a single group. Where a layer was calculated in two cells, and its lone fragment binds more strongly in the wider one than in the narrower, that gain is left out, as is any smaller repulsion. Once off its Al, the alane's amine is crowded with the precursor's residues, on its own layer's curve, but is raised by at most its binding."}, "checks_against_measurements": ["This model missed our pass mark against published processes (70% of each outcome right, and temperatures within 50 K, better than guessing their median and 75% in order). So did an earlier version, whose cases guided its changes. It ran at its own doses, on flat faces, and is fitted to no case, but wasn't built blind to any. Growth counted, self-limited or not, at any temperature that the paper tried, unless one foreign solid stayed favoured. The figures are rev-vdW-DF2's. Its new cases are too few for a pass. Of 6 processes that grew the metal, it grew it in 3, but all of those are just old cases with one more dose. In 6 that grew an oxide or a nitride, it grew no metal, but nothing else either. For 7 precursors, its temperatures of decomposition were a mean 219 K from the published ones (42% of the absolute temperature; +162 K with its sign), or 120 K (23%; +40 K) if their carbon can become graphite, against 85 K for guessing their median. Many of the published ones are only upper bounds, and one is disputed. On the old cases, which are no test of the changes, it grew the metal in 19 of the 24 that did (RPBE in 4, and rev-vdW-DF2 in 2 if every adsorbate crowds every other), and wrongly in 3 of the 11 that didn't. It was off by 78 K (16%; +58 K) in 18 lowest reported temperatures of growth, against 47 K for guessing, and by 267 K (50%; +255 K) in 8 of decomposition, or 126 K (24%; +37 K) with graphite, against 86 K. Temperatures outside 50 to 650 °C count as those ends, and without graphite 9 of the 15 precursors didn't decompose below 650 °C. Most of the processes that grew the metal burn the ligands of Ru, Rh or Ir, and none confirms the model's growth from a chloride, or of a silicide or an aluminide.", "Against the tabulated enthalpies of 26 whole reactions of 12 precursors (halides, carbonyls and RuO₄), for each molecule of precursor, the mean absolute error was 1.57 eV (47% of the mean size) in rev-vdW-DF2, 1.59 (47%) in r²SCAN+rVV10, 1.94 (57%) in optB88-vdW and 1.76 (52%) in RPBE. Every one was too far uphill in every method, so the methods' spread doesn't show this error. VASP repeated three of them in all but RPBE, and was a further 0.05 to 0.36 eV uphill (2% to 13% of the error). In rev-vdW-DF2, 93 differences between them of over 0.3 eV (5.1 on average) were 15% off, and 95% had the right sign. So rev-vdW-DF2 missed our pass mark (0.5 eV and 15%). For 3 that burn two precursors' ligands, the mean absolute error was 5.53 eV (8.9% of the mean size) in rev-vdW-DF2, 4.46 (7.1%) in r²SCAN+rVV10, 5.67 (9.1%) in optB88-vdW and 4.88 (7.8%) in RPBE. So rev-vdW-DF2 missed our pass mark (the same).", "Against 15 barriers of small molecules on Ru, Rh, Ir and NiAl, derived from measurements (three are those of functionals that match molecular beams, one of them RPBE), the mean absolute error was 0.41 eV (46% of the mean size) in rev-vdW-DF2, 0.50 (55%) in r²SCAN+rVV10, 0.35 (39%) in optB88-vdW and 0.16 (18%) in RPBE. On average rev-vdW-DF2 put the 7 from the gas 0.56 eV (77%) too low, the 5 splittings on the surface 0.29 eV (31%) too low and the 3 recombinations 0.28 eV (22%) too high. In rev-vdW-DF2, 29 differences between them of over 0.2 eV (0.87 on average) were 58% off, and 86% had the right sign. So rev-vdW-DF2 missed our pass mark (0.2 eV and 25%, with differences under 50% off and 85% right in sign). RPBE met it. Trends between faces are barely tested. No measured case had a halogen, a precursor or a large ligand, or was on Mo or a silicide.", "Against 9 binding energies of H, O and small molecules on Ru, Rh and Ir, derived from measurements, the mean absolute error was 0.33 eV (29% of the mean size) in rev-vdW-DF2, 0.49 (43%) in r²SCAN+rVV10, 0.33 (29%) in optB88-vdW and 0.29 (25%) in RPBE. In rev-vdW-DF2, all of them were too strong. RPBE's error is mostly that of NH₃ and two alkanes, which it binds too weakly or not at all. In rev-vdW-DF2, 7 differences between them of over 0.2 eV (0.61 on average) were 25% off, and 100% had the right sign. So rev-vdW-DF2 missed our pass mark (0.2 eV and 25%, with differences under 50% off and 85% right in sign). Trends between faces are barely tested. No measured case had a halogen, a precursor or a large ligand, or was on Mo or a compound."], "this_network": {"fragments": 89, "steps": {"with a saddle": 138, "with no saddle on their lowest proposed path": 6, "with an estimated top": 6, "dropped, since a fragment of theirs falls apart by itself": 1, "left out for want of a value": 1}, "layers": 21, "left_out": ["RuCl* + H* → Ru* + HCl*"]}, "how_steps_are_given": "Each functional's list is the reaction energy and the barrier (electronic, in eV), and log10 of the rate constant per second at 200, 300 and 400 °C. All are for the bare face, and count from reactants that lie apart, so crowding changes them. A rate is the constant times each reactant's coverage, and a landing's is for one site at its dose's pressure. The bonds and the prefactor are rev-vdW-DF2's, and the prefactor goes with the electronic barrier at 300 °C. The lists of fastest steps rank only scissions, chosen transfers and desorption, and not additions or most other reverse steps, which may be faster.", "cycle": {"simulation": "rev-vdW-DF2's at 400 °C", "outcome": "the cycles deposit an excess of the co-reactant's metal, off the film's composition, with solid Al2O3 favoured; the co-reactant by itself, from the clean face, goes on depositing its own metal", "its last cycle's balance for each Ru atom, to two figures, without traces but with side reactions, which an endless supply of gas can make huge": "2.5e+06 AlH3(N(CH3)3)(g) + 0.91 RuCl2(CO)3(g) → 0.1 Ru4Al13(s) + 0.57 RuAl6(s) + 720000 Al(s) + 0.049 AlCl3(g) + 1.8e+06 AlH3(g) + 1.9 AlCl(g) + 2.5e+06 N(CH3)3(g) + 2.4 CO(g) + 1.1e+06 H2(g) + 0.62 CH4(g) + 0.62 H2O(g)", "route": "One closed route along that cycle's net flows, for one unit of RuAl6. Others run beside it, so its net reaction needn't be the balance.", "net": {"reaction": "8 AlH3(N(CH3)3)(g) + RuCl2(CO)3(g) → RuAl6(s) + 2 AlCl(g) + 8 N(CH3)3(g) + 3 CO(g) + 12 H2(g)", "electronic energy, and free energy at 200, 300 and 400 °C with each gas at 1 bar, in eV": {"rev-vdW-DF2": [0.94, -9.3, -11.27, -13.26], "r²SCAN+rVV10": [1.85, -8.39, -10.36, -12.34], "optB88-vdW": [2.16, -8.09, -10.06, -12.04], "RPBE": [-1.13, -11.38, -13.35, -15.33]}, "agreement": "The functionals agree on the sign at 300 °C, where they differ by up to 3.29 eV, or 29% of its mean size.", "by_other_methods": {"about": "Enthalpy at 298 K, partly from measurement. The gases and the solid's free atoms are in each method, in Gaussians, with rev-vdW-DF2's vibrations. The atoms condense by their elements' measured enthalpies of sublimation (CRC Handbook, 2000), and a compound forms from its elements in rev-vdW-DF2. It has no spin–orbit coupling, whose lowering of a heavy atom would put deposition further downhill. No rate or simulation uses it. Against the tabulated enthalpies of 12 reductions of gaseous halides and oxides by H₂, the mean absolute error was 0.46 eV (20% of the mean size) in ωB97M-V, 0.55 (23%) in ωB97M(2) and 0.35 (15%) in CCSD(T). So ωB97M-V missed our pass mark (0.5 eV and 15%). On the 26 reactions by which the slabs' methods were checked, the mean absolute error was 0.72 eV (21% of the mean size) in ωB97M-V, 0.85 (25%) in ωB97M(2) and 0.32 (9.4%) in CCSD(T). On the 3 that burn ligands, the mean absolute error was 1.68 eV (2.7% of the mean size) in ωB97M-V, 1.68 (2.7%) in ωB97M(2) and 0.32 (2.1%) in CCSD(T) (on the 1 that gave a value). No scored case had Rh or Ir.", "enthalpy_at_25_°C_eV": {"CCSD(T)": 0.51, "ωB97M-V": 0.42, "ωB97M(2)": 1.2}}}, "doses": [{"dose": "[RuCl2(CO)3]2", "sum": "2 Al(s) + RuCl2(CO)3(g) → Ru(CO)2* + 2 AlCl(g) + CO(g)", "steps": [{"step": "RuCl2(CO)3(g) → RuCl2(CO)3*", "rev-vdW-DF2": [-4.45, 0.0, 1.3, 2.9, 3.6], "r²SCAN+rVV10": [-4.58, 0.0, 0.2, 2.0, 3.1], "optB88-vdW": [-4.62, 0.0, 0.9, 2.5, 3.5], "RPBE": [-3.24, 0.0, 3.7, 3.7, 3.6]}, {"step": "Al(s) → Al*", "times": "2", "reaction_energy_eV": {"rev-vdW-DF2": 0.77, "r²SCAN+rVV10": 1.05, "optB88-vdW": 0.68, "RPBE": 0.73}}, {"step": "RuCl2(CO)3* + Al* → RuCl(CO)3* + AlCl*", "rev-vdW-DF2": [-0.67, 0.0, 13.0, 13.1, 13.1], "r²SCAN+rVV10": [-0.63, 0.0, 13.0, 13.1, 13.0], "optB88-vdW": [-0.55, 0.0, 13.0, 13.1, 13.1], "RPBE": [-0.3, 0.26, 10.0, 10.4, 10.7], "bonds_at_the_saddle": "Ru–Cl 2.67 Å, Cl–Al 4.03 Å", "log10_prefactor": 13.1}, {"step": "RuCl(CO)3* → Ru(CO)3* + Cl*", "rev-vdW-DF2": [-1.3, 0.14, 12.3, 12.6, 12.9], "r²SCAN+rVV10": [-1.23, 0.15, 12.2, 12.5, 12.8], "optB88-vdW": [-1.36, 0.09, 12.9, 13.1, 13.1], "RPBE": [-1.81, 0.0, 13.0, 13.1, 13.1], "bonds_at_the_saddle": "Ru–Cl 2.89 Å", "log10_prefactor": 13.9}, {"step": "Ru(CO)3* → Ru(CO)2* + CO*", "rev-vdW-DF2": [0.96, 1.55, -3.7, -0.9, 1.1], "r²SCAN+rVV10": [1.18, 1.76, -6.0, -2.8, -0.6], "optB88-vdW": [0.87, 1.52, -3.4, -0.7, 1.2], "RPBE": [0.83, 1.77, -6.1, -2.9, -0.6], "bonds_at_the_saddle": "Ru–C 3.48 Å", "log10_prefactor": 12.7}, {"step": "CO* → CO(g)", "rev-vdW-DF2": [0.86, 0.86, 6.8, 8.2, 9.2], "r²SCAN+rVV10": [0.86, 0.86, 6.7, 8.2, 9.1], "optB88-vdW": [0.88, 0.88, 6.6, 8.0, 9.0], "RPBE": [0.59, 0.59, 9.6, 10.5, 11.1], "log10_prefactor": 15.7}, {"step": "Al* + Cl* → AlCl*", "rev-vdW-DF2": [0.1, 0.32, 9.1, 9.7, 10.1], "r²SCAN+rVV10": [0.08, 0.41, 8.2, 9.0, 9.5], "optB88-vdW": [0.11, 0.29, 9.4, 10.0, 10.4], "RPBE": [0.24, 0.46, 7.6, 8.5, 9.1], "bonds_at_the_saddle": "Al–Cl 3.65 Å", "log10_prefactor": 12.5}, {"step": "AlCl* → AlCl(g)", "times": "2", "rev-vdW-DF2": [1.45, 1.45, 0.9, 3.4, 5.2], "r²SCAN+rVV10": [1.57, 1.57, -0.3, 2.4, 4.3], "optB88-vdW": [1.44, 1.44, 1.0, 3.5, 5.3], "RPBE": [1.08, 1.08, 4.9, 6.7, 8.0], "log10_prefactor": 16.2}]}, {"dose": "AlH3(N(CH3)3)", "sum": "8 AlH3(N(CH3)3)(g) + Ru(CO)2* → RuAl6(s) + 2 Al(s) + 8 N(CH3)3(g) + 2 CO(g) + 12 H2(g)", "steps": [{"step": "AlH3(N(CH3)3)(g) → AlH3(N(CH3)3)*", "times": "8", "rev-vdW-DF2": [-2.11, 0.0, 4.9, 4.9, 4.9], "r²SCAN+rVV10": [-2.33, 0.0, 4.9, 4.9, 4.9], "optB88-vdW": [-2.07, 0.0, 4.9, 4.9, 4.9], "RPBE": [-1.28, 0.0, 4.9, 4.9, 4.9]}, {"step": "AlH3(N(CH3)3)* → AlH3* + N(CH3)3*", "times": "8", "rev-vdW-DF2": [0.11, 0.75, 6.8, 8.1, 9.0], "r²SCAN+rVV10": [0.89, 5.4, 6.9, 8.0], "optB88-vdW": [0.09, 0.74, 6.9, 8.2, 9.0], "RPBE": [0.61, 8.3, 9.3, 10.0], "bonds_at_the_saddle": "Al–N 4.18 Å", "log10_prefactor": 14.7}, {"step": "N(CH3)3* → N(CH3)3(g)", "times": "8", "rev-vdW-DF2": [0.99, 0.99, 7.2, 8.8, 9.9], "r²SCAN+rVV10": [1.07, 1.07, 6.4, 8.1, 9.3], "optB88-vdW": [1.05, 1.05, 6.6, 8.3, 9.5], "RPBE": [13.0, 13.1, 13.1], "log10_prefactor": 17.5}, {"step": "Ru(CO)2* → Ru(CO)* + CO*", "rev-vdW-DF2": [1.45, 2.0, -8.7, -5.1, -2.5], "r²SCAN+rVV10": [1.65, 2.22, -11.1, -7.0, -4.2], "optB88-vdW": [1.36, 1.98, -8.6, -5.0, -2.4], "RPBE": [1.35, 2.21, -11.0, -7.0, -4.1], "bonds_at_the_saddle": "Ru–C 3.40 Å", "log10_prefactor": 12.5}, {"step": "AlH3* → AlH2* + H*", "times": "8", "rev-vdW-DF2": [0.36, 0.83, 4.9, 6.3, 7.3], "r²SCAN+rVV10": [0.65, 1.09, 2.2, 4.1, 5.5], "optB88-vdW": [0.33, 0.84, 4.8, 6.3, 7.3], "RPBE": [0.28, 0.8, 5.2, 6.6, 7.6], "bonds_at_the_saddle": "Al–H 3.27 Å", "log10_prefactor": 13.6}, {"step": "AlH2* → AlH* + H*", "times": "8", "rev-vdW-DF2": [0.51, 0.82, 4.4, 5.9, 7.0], "r²SCAN+rVV10": [0.71, 1.06, 1.9, 3.8, 5.2], "optB88-vdW": [0.47, 0.75, 5.2, 6.6, 7.5], "RPBE": [0.43, 0.86, 4.0, 5.6, 6.7], "bonds_at_the_saddle": "Al–H 3.61 Å", "log10_prefactor": 13.1}, {"step": "Ru(CO)* → Ru* + CO*", "rev-vdW-DF2": [1.42, 1.91, -8.1, -4.6, -2.2], "r²SCAN+rVV10": [1.49, 1.99, -9.0, -5.4, -2.8], "optB88-vdW": [1.35, 1.91, -8.1, -4.6, -2.2], "RPBE": [1.37, 2.17, -10.9, -7.0, -4.2], "bonds_at_the_saddle": "Ru–C 3.42 Å", "log10_prefactor": 12.2}, {"step": "AlH* → Al* + H*", "times": "8", "rev-vdW-DF2": [0.35, 0.68, 5.4, 6.7, 7.6], "r²SCAN+rVV10": [0.51, 0.93, 2.8, 4.5, 5.8], "optB88-vdW": [0.31, 0.61, 6.2, 7.3, 8.1], "RPBE": [0.26, 0.7, 5.2, 6.6, 7.5], "bonds_at_the_saddle": "Al–H 3.46 Å", "log10_prefactor": 12.7}, {"step": "CO* → CO(g)", "times": "2", "values": "as above"}, {"step": "2 H* → H2*", "times": "12", "rev-vdW-DF2": [0.34, 1.19, 0.7, 2.8, 4.3], "r²SCAN+rVV10": [0.15, 1.0, 2.8, 4.5, 5.8], "optB88-vdW": [0.44, 1.35, -1.0, 1.4, 3.2], "RPBE": [0.33, 1.31, -0.6, 1.8, 3.5], "bonds_at_the_saddle": "H–H 1.11 Å", "log10_prefactor": 13.3}, {"step": "H2* → H2(g)", "times": "12", "rev-vdW-DF2": [0.05, 0.05, 11.7, 11.7, 11.6], "r²SCAN+rVV10": [0.04, 0.04, 11.8, 11.7, 11.6], "optB88-vdW": [0.06, 0.06, 11.6, 11.6, 11.5], "RPBE": [-0.01, 0.0, 12.3, 12.1, 12.0], "log10_prefactor": 12.1}, {"step": "Ru* → Ru(s)", "reaction_energy_eV": {"rev-vdW-DF2": -1.54, "r²SCAN+rVV10": -1.83, "optB88-vdW": -1.37, "RPBE": -1.11}}, {"step": "1/6 Ru(s) + Al* → 1/6 RuAl6(s)", "times": "6", "reaction_energy_eV": {"rev-vdW-DF2": -1.14, "r²SCAN+rVV10": -1.45, "optB88-vdW": -1.07, "RPBE": -1.1}}, {"step": "Al* → Al(s)", "times": "2", "reaction_energy_eV": {"rev-vdW-DF2": -0.77, "r²SCAN+rVV10": -1.05, "optB88-vdW": -0.68, "RPBE": -0.73}}]}]}, "competing_reactions": {"fastest_steps_of_each_reactant_and_ligand": {"RuCl2(CO)3*": [{"step": "RuCl2(CO)3* + Al* → RuCl(CO)3* + AlCl*", "values": "as above"}, {"step": "RuCl2(CO)3* → RuCl(CO)3* + Cl*, with no saddle by assumption", "note": "Many starts of RuCl2(CO)3* fell apart as they relaxed on the learned potential PET-MAD, so the simulation lets it split and rejoin with no saddle, beside any path that has one. DFT didn't test that.", "reaction_energy_eV": {"rev-vdW-DF2": -0.76, "r²SCAN+rVV10": -0.7, "optB88-vdW": -0.67, "RPBE": -0.54}}, {"step": "RuCl2(CO)3* → RuCl(CO)3* + Cl*", "note": "Its lowest proposed path had no saddle. Any further barrier is the height of a pose on that path over the lowest one.", "rev-vdW-DF2": [-0.76, 10.8, 11.1, 11.3], "r²SCAN+rVV10": [-0.7, 0.25, 9.9, 10.4, 10.7], "optB88-vdW": [-0.67, 0.19, 10.6, 10.9, 11.2], "RPBE": [-0.54, 0.21, 10.3, 10.7, 11.0], "log10_prefactor": 12.6}, {"step": "RuCl2(CO)3* → RuCl2(CO)3(g)", "rev-vdW-DF2": [4.45, 4.45, -28.8, -20.7, -15.0], "r²SCAN+rVV10": [4.58, 4.58, -30.1, -21.7, -15.9], "optB88-vdW": [4.62, 4.62, -30.5, -22.1, -16.2], "RPBE": [3.24, 3.24, -15.8, -10.0, -5.9], "log10_prefactor": 18.5}], "AlH3(N(CH3)3)*": [{"step": "AlH3(N(CH3)3)* → AlH3* + N(CH3)3*", "values": "as above"}, {"step": "AlH3(N(CH3)3)* → AlH2(N(CH3)3)* + H*", "rev-vdW-DF2": [0.66, 0.88, 4.6, 6.1, 7.2], "r²SCAN+rVV10": [0.79, 1.01, 3.2, 5.0, 6.2], "optB88-vdW": [0.63, 0.86, 4.7, 6.3, 7.3], "RPBE": [0.59, 0.84, 5.0, 6.5, 7.5], "bonds_at_the_saddle": "Al–H 3.76 Å", "log10_prefactor": 13.9}, {"step": "AlH3(N(CH3)3)* → AlH3(N(CH3)3)(g)", "rev-vdW-DF2": [2.11, 2.11, -3.4, 0.4, 3.0], "r²SCAN+rVV10": [2.33, 2.33, -5.8, -1.6, 1.3], "optB88-vdW": [2.07, 2.07, -3.0, 0.7, 3.2], "RPBE": [1.28, 1.28, 5.4, 7.7, 9.2], "log10_prefactor": 18.9}], "CO*": [{"step": "CO* → CO(g)", "values": "as above"}, {"step": "CO* → C* + O*", "rev-vdW-DF2": [-0.47, 0.68, 4.5, 5.7, 6.5], "r²SCAN+rVV10": [-0.29, 0.87, 2.5, 4.0, 5.1], "optB88-vdW": [-0.59, 0.61, 5.3, 6.3, 7.0], "RPBE": [-0.27, 1.0, 1.1, 2.9, 4.1], "bonds_at_the_saddle": "C–O 2.13 Å", "log10_prefactor": 11.7}], "N(CH3)3*": [{"step": "N(CH3)3* → N(CH3)3(g)", "values": "as above"}, {"step": "N(CH3)3* → CH3N(CH2)CH3* + H*", "rev-vdW-DF2": [-0.06, 1.38, -0.6, 1.7, 3.3], "r²SCAN+rVV10": [1.44, -1.1, 1.3, 3.0], "optB88-vdW": [-0.16, 1.45, -1.3, 1.1, 2.8], "RPBE": [-0.04, 1.52, -2.0, 0.5, 2.3], "bonds_at_the_saddle": "C–H 1.48 Å", "log10_prefactor": 13.9}]}, "the_precursor_alone": {"about": "One dose and purge of the precursor on the clean face at 400 °C, in rev-vdW-DF2's simulation.", "gases_given_off_less_taken_up_per_nm2": {"CO(g)": 9.2, "RuCl2(CO)3(g)": -2.6, "[RuCl2(CO)3]2(g)": -0.23, "AlCl3(g)": 0.017}, "left_on_each_nm2": {"Cl*": 5.8, "AlCl3*": 0.093}, "one_of_its_routes": "RuCl2(CO)3(g) → Ru(s) + 3 CO(g) + 2 Cl*", "steps": [{"step": "RuCl2(CO)3(g) → RuCl2(CO)3*", "values": "as above"}, {"step": "RuCl2(CO)3* → RuCl(CO)3* + Cl*, with no saddle by assumption", "values": "as above"}, {"step": "RuCl(CO)3* → RuCl(CO)2* + CO*", "rev-vdW-DF2": [0.01, 0.54, 7.2, 8.2, 8.9], "r²SCAN+rVV10": [0.2, 0.59, 6.7, 7.8, 8.5], "optB88-vdW": [-0.11, 0.53, 7.2, 8.2, 8.9], "RPBE": [-0.45, 0.42, 8.4, 9.2, 9.8], "bonds_at_the_saddle": "Ru–C 3.02 Å", "log10_prefactor": 12.9}, {"step": "RuCl(CO)2* + Cl* → RuCl2(CO)2*", "rev-vdW-DF2": [0.58, 0.9, 2.3, 4.0, 5.1], "r²SCAN+rVV10": [0.41, 0.78, 3.5, 5.0, 6.0], "optB88-vdW": [0.66, 0.92, 2.0, 3.8, 5.0], "RPBE": [1.09, 1.09, -0.5, 1.5, 3.0], "bonds_at_the_saddle": "Ru–Cl 3.54 Å", "log10_prefactor": 11.9}, {"step": "RuCl2(CO)2* → RuCl2(CO)* + CO*", "rev-vdW-DF2": [0.82, 1.37, -0.4, 2.2, 4.0], "r²SCAN+rVV10": [0.96, 1.55, -2.2, 0.6, 2.7], "optB88-vdW": [0.69, 1.25, 1.0, 3.3, 4.9], "RPBE": [0.53, 1.17, 1.8, 4.0, 5.5], "bonds_at_the_saddle": "Ru–C 3.13 Å", "log10_prefactor": 14.2}, {"step": "RuCl2(CO)* → RuCl(CO)* + Cl*", "rev-vdW-DF2": [0.14, 11.2, 11.5, 11.7], "r²SCAN+rVV10": [-0.06, 0.21, 10.5, 10.9, 11.2], "optB88-vdW": [0.13, 11.4, 11.6, 11.8], "RPBE": [-0.5, 0.08, 11.9, 12.1, 12.2], "bonds_at_the_saddle": "Ru–Cl 3.51 Å", "log10_prefactor": 12.8}, {"step": "RuCl(CO)* → RuCl* + CO*", "rev-vdW-DF2": [1.24, 1.6, -4.2, -1.3, 0.8], "r²SCAN+rVV10": [1.44, 1.68, -5.1, -2.0, 0.2], "optB88-vdW": [1.16, 1.64, -4.7, -1.6, 0.5], "RPBE": [1.01, 1.66, -4.9, -1.8, 0.3], "bonds_at_the_saddle": "Ru–C 2.83 Å", "log10_prefactor": 12.8}, {"step": "RuCl* → Ru* + Cl*", "rev-vdW-DF2": [0.06, 0.56, 6.5, 7.5, 8.3], "r²SCAN+rVV10": [0.13, 0.62, 5.9, 7.0, 7.8], "optB88-vdW": [0.0, 0.53, 6.9, 7.8, 8.5], "RPBE": [0.06, 0.64, 5.6, 6.8, 7.6], "bonds_at_the_saddle": "Ru–Cl 3.09 Å", "log10_prefactor": 12.5}, {"step": "CO* → CO(g)", "times": "3", "values": "as above"}, {"step": "Ru* → Ru(s)", "values": "as above"}]}, "by_thermodynamics": {"about": "Each reactant's most favourable overall reaction by itself or with the film, whatever its rate, among the calculated solids and this network's gases, by rev-vdW-DF2's free energy at 300 °C.", "[RuCl2(CO)3]2": {"reaction": "16/3 RuAl(s) + [RuCl2(CO)3]2(g) → 2 Al2O3(s) + 4/3 AlCl3(s) + 22/3 Ru(s) + 6 C(s)", "electronic energy, and free energy at 200, 300 and 400 °C with each gas at 1 bar, in eV": {"rev-vdW-DF2": [-20.79, -18.27, -17.77, -17.25], "r²SCAN+rVV10": [-21.89, -19.38, -18.87, -18.35], "optB88-vdW": [-21.85, -19.33, -18.83, -18.31], "RPBE": [-14.06, -11.54, -11.04, -10.51]}, "agreement": "The functionals agree on the sign at 300 °C, where they differ by up to 7.83 eV, or 47% of its mean size."}, "AlH3(N(CH3)3)": {"reaction": "AlH3(N(CH3)3)(g) → AlN(s) + 3 CH4(g)", "electronic energy, and free energy at 200, 300 and 400 °C with each gas at 1 bar, in eV": {"rev-vdW-DF2": [-4.87, -5.97, -6.21, -6.44], "r²SCAN+rVV10": [-5.29, -6.39, -6.63, -6.86], "optB88-vdW": [-4.94, -6.04, -6.27, -6.5], "RPBE": [-4.98, -6.09, -6.32, -6.55]}, "agreement": "The functionals agree on the sign at 300 °C, where they differ by up to 0.42 eV, or 7% of its mean size."}}, "decomposition_in_the_gas": {"method": "Single points in Gaussian bases in our DFT code, on PBE0-D3(BJ) structures, for the single steps that a search with the learned potential OrbMol-v2 found likeliest. Saddles have transition-state theory's rates, and bonds that break without one a ceiling, from rejoining at every collision. The rates are for 10 Pa of the vapour in 100 Pa of N2, and are forward ones alone, so less is lost where the products rejoin. Surfaces, chains and routes of several steps aren't counted, and can be far faster. Against 5 measured rates of silanes' and aluminium alkyls' eliminations at high pressure, the rates were off by a mean factor of 18.1 in ωB97M-V, 19.8 in PBE0-D3(BJ) and 86.0 in r²SCAN-D4. As free-energy barriers, in ωB97M-V, 8 differences between them of over 0.2 eV (0.68 on average) were 29% off, and 100% had the right sign. So ωB97M-V missed our pass mark (tenfold, with differences under 50% off and 85% right in sign). No transition metal's rate was checked, nor the slowing at low pressure. These rates aren't in the simulation.", "[RuCl2(CO)3]2": {"fastest_at_400_°C": "Ru2Cl4(CO)6 → Ru2Cl4(CO)5 + CO", "doubts": ["Some of these results are doubtful; see the notes after them."], "log10 of a ceiling on the calculated channels' forward rate per second at 200, 300 and 400 °C": {"ωB97M-V": [6.9, 6.8, 6.8], "PBE0-D3(BJ)": [6.9, 6.8, 6.4], "r²SCAN-D4": [6.8, 6.8, 6.2], "ωB97M(2)": [6.9, 6.8, 6.8], "CCSD(T)": [6.9, 6.8, 6.8]}, "note": "The rate also counts the bridged molecule's own channels, which fade as it splits, so it can fall with temperature.", "notes_on_the_results": {"doubts": ["The splitting of Ru2Cl4(CO)6 isn't counted as decomposition. In ωB97M-V, under 0.1% of the formula units in 10 Pa are single RuCl2(CO)3 at 100 °C, and 6.03% at 400 °C. The total lacks their reactions with each other, and the oligomers' own channels, but for a neutral ligand's loss."]}}, "AlH3(N(CH3)3)": {"fastest_at_400_°C": "AlH3(N(CH3)3) → AlH3 + N(CH3)3", "log10 of a ceiling on the calculated channels' forward rate per second at 200, 300 and 400 °C": {"ωB97M-V": [2.3, 4.2, 5.3], "PBE0-D3(BJ)": [2.3, 4.2, 5.3], "r²SCAN-D4": [2.0, 4.1, 5.2], "ωB97M(2)": [2.2, 4.2, 5.3], "CCSD(T)": [2.1, 4.1, 5.3]}}}}, "simulated_growth": {"about": "Simulated every 25 °C. Growth is the metal's atoms a nm² in the last cycle, and counts from 0.15. It's unlimited, as in chemical vapour deposition, if it's over 30 or if a dose of the precursor by itself still deposits over a quarter as much after 200 to 1,900 s of it, on the shared steps, which lack any traps or routes that this cycle's add. That deposit may then still be changing, by tenfold or more. What one reactant deposits otherwise is named at about that share, and etching is a net loss of the metal. Such rates assume an endless supply of gas. Self-limited growth needn't be saturated, since the cycle may clear the residues that stop a reactant by itself. A window is where growth is self-limited, the metal's share of the deposit is within 9 at.% of the film's, the precursor doesn't go on depositing with its residues, and no foreign solid is named. One is named only if it's favoured at the end of every dose (in unlimited growth, of the precursor's), among the elements and the incomplete set of compounds, nearly all binary, that were calculated. The face also has to hold over one atom a nm² of each of its foreign elements, even if only in whole ligands, so a solid may be favoured within a window too. Of several, the one that gains most for each of its atoms is named, though another may be more stable. All four functionals put every checked deposition from a halide, a carbonyl or RuO4 too far uphill, by about half of its enthalpy's mean size, so a lack of growth, or etching, may be false even where they agree.", "doubt": "Any metal from the precursor by itself grows at this compound face's rates, though it would soon cover the face, so such growth may be false. The precursor's carbon has no sink in the model's main runs, so any that stays shuts the face, and limits the growth by assumption. A lack of deposition by the precursor alone, or a window's upper end, is therefore no sign that it's stable. In the other limit, if its carbon can also become graphite with no barrier, which may be too easy, the precursor alone first goes on depositing at 475 °C in rev-vdW-DF2. Only bare C atoms and chains become graphite, so any other fragments can jam the face, and delay that by over 100 K. No calculated solid limits how fast AlH3 can leave, so that volatility is assumed.", "rev-vdW-DF2": {"outcomes": {"50 to 125 °C": "no growth of RuAl, with solid C favoured", "150 °C": "no growth of RuAl, with solid C favoured; the co-reactant by itself, from the clean face, goes on depositing its own metal", "175 °C": "the cycles deposit an excess of the co-reactant's metal, with solid C favoured; the co-reactant by itself, from the clean face, goes on depositing its own metal", "200 to 375 °C": "the cycles deposit an excess of the co-reactant's metal, with solid Al2O3 favoured; the co-reactant by itself, from the clean face, goes on depositing its own metal", "400 to 475 °C": "the cycles deposit an excess of the co-reactant's metal, off the film's composition, with solid Al2O3 favoured; the co-reactant by itself, from the clean face, goes on depositing its own metal", "500 °C": "the cycles deposit an excess of the co-reactant's metal, off the film's composition; the co-reactant by itself, from the clean face, goes on depositing its own metal", "525 to 650 °C": "the cycles deposit an excess of the co-reactant's metal, off the film's composition; a dose converts or removes nearly all of the main solid within reach, so the amounts may depend on that assumed depth; the co-reactant by itself, from the clean face, goes on depositing its own metal"}, "°C": [100, 150, 200, 250, 300, 350, 400], "Ru in a cycle": [0, 0, 0, 0, 0, 0.01], "Al in a cycle": [0, 0.16, 9.3, 160, 2600, 21000, 120000], "Ru from the precursor alone, with no sink for its carbon": [0, 0, 0, 0, 0.0053, 0.0094, 0.032], "Ru from the precursor alone, if its residues can form solids, and its carbon graphite, with no barrier": [0, 0, 0, 0, 0.0053, 0.0094, 0.032], "atoms from AlH3(N(CH3)3) alone, in one dose after a long exposure of the clean face": [0.0068, 0.37, 12, 230, 2600, 21000, 120000], "still_changing_in_the_last_cycle": "150 °C", "C left in broken ligands by its first dose": [0, 0, 0, 0, 0, 0, 0], "at_150_°C_where_the_cycles_give_no_growth": {"left_on_each_nm2": {"AlH3Cl*": 7.0, "Al*": 6.6, "H*": 4.0, "Ru(CO)2*": 2.7}}}, "r²SCAN+rVV10": {"outcomes": {"50 to 200 °C": "no growth of RuAl, with solid C favoured", "225 to 250 °C": "no growth of RuAl, with solid Al2O3 favoured; the co-reactant by itself, from the clean face, goes on depositing its own metal", "275 to 450 °C": "the cycles deposit an excess of the co-reactant's metal, with solid Al2O3 favoured; the co-reactant by itself, from the clean face, goes on depositing its own metal", "475 °C": "unlimited growth, off the film's composition, with solid C favoured; the co-reactant by itself, from the clean face, goes on depositing its own metal", "500 to 550 °C": "the cycles deposit an excess of the co-reactant's metal, off the film's composition, with solid Al2O3 favoured; the co-reactant by itself, from the clean face, goes on depositing its own metal", "575 °C": "the cycles deposit an excess of the co-reactant's metal, off the film's composition; the co-reactant by itself, from the clean face, goes on depositing its own metal", "600 to 650 °C": "the cycles deposit an excess of the co-reactant's metal, off the film's composition; a dose converts or removes nearly all of the main solid within reach, so the amounts may depend on that assumed depth; the co-reactant by itself, from the clean face, goes on depositing its own metal"}, "°C": [100, 150, 200, 250, 300, 350, 400], "Ru in a cycle": [0, 0, 0, 0, 0, 0, 0.0052], "Al in a cycle": [0, 0, 0.018, 0.58, 14, 180, 1500], "Ru from the precursor alone, with no sink for its carbon": [0, 0, 0, 0, 0, 0.0052, 0.021], "Ru from the precursor alone, if its residues can form solids, and its carbon graphite, with no barrier": [0, 0, 0, 0, 0, 0.0052, 0.021], "atoms from AlH3(N(CH3)3) alone, in one dose after a long exposure of the clean face": [0, 0, 0.026, 0.91, 18, 180, 1600], "C left in broken ligands by its first dose": [0, 0, 0, 0, 0, 0, 0], "at_250_°C_where_the_cycles_give_no_growth": {"left_on_each_nm2": {"AlH3Cl*": 7.0, "Al*": 5.5, "Ru(CO)2*": 2.8, "AlH3*": 1.2}, "most_limiting_step": "Ru(CO)* → Ru* + CO*, in the dose and purge of AlH3(N(CH3)3). Its barrier on the bare face is 1.99 eV. Made ten times faster both ways, it raises the growth a few cycles later from 1.9e-08 to 1.9e-07, the most of 19 tried that pile up no residue. Over the last 20 of 200 more cycles the mean growth is 1.9e-07 with that haste, and 1.9e-08 without. It makes a bare adatom, which real growth may not need."}}, "optB88-vdW": {"outcomes": {"50 to 150 °C": "no growth of RuAl, with solid C favoured", "175 °C": "no growth of RuAl, with solid C favoured; the co-reactant by itself, from the clean face, goes on depositing its own metal", "200 to 375 °C": "the cycles deposit an excess of the co-reactant's metal, with solid Al2O3 favoured; the co-reactant by itself, from the clean face, goes on depositing its own metal", "400 to 475 °C": "the cycles deposit an excess of the co-reactant's metal, off the film's composition, with solid Al2O3 favoured; the co-reactant by itself, from the clean face, goes on depositing its own metal", "500 °C": "the cycles deposit an excess of the co-reactant's metal, off the film's composition; the co-reactant by itself, from the clean face, goes on depositing its own metal", "525 to 650 °C": "the cycles deposit an excess of the co-reactant's metal, off the film's composition; a dose converts or removes nearly all of the main solid within reach, so the amounts may depend on that assumed depth; the co-reactant by itself, from the clean face, goes on depositing its own metal"}, "°C": [100, 150, 200, 250, 300, 350, 400], "Ru in a cycle": [0, 0, 0, 0, 0, 0.016, 0.21], "Al in a cycle": [0, 0.029, 3.6, 45, 1300, 11000, 66000], "Ru from the precursor alone, with no sink for its carbon": [0, 0, 0, 0, 0, 0.025, 0.028], "Ru from the precursor alone, if its residues can form solids, and its carbon graphite, with no barrier": [0, 0, 0, 0, 0, 0.025, 0.028], "atoms from AlH3(N(CH3)3) alone, in one dose after a long exposure of the clean face": [0.008, 0.15, 5.8, 110, 1300, 11000, 66000], "still_changing_in_the_last_cycle": "150 and 275 °C", "C left in broken ligands by its first dose": [0, 0, 0, 0, 0, 0, 0], "at_175_°C_where_the_cycles_give_no_growth": {"left_on_each_nm2": {"Al*": 8.4, "H*": 7.9, "AlH3Cl*": 7.1, "Ru(CO)2*": 2.7}}}, "RPBE": {"outcomes": {"50 to 150 °C": "no growth of RuAl, with solid C favoured", "175 °C": "no growth of RuAl, with solid Al2O3 favoured; the co-reactant by itself, from the clean face, goes on depositing its own metal", "200 to 300 °C": "the cycles deposit an excess of the co-reactant's metal, with solid Al2O3 favoured; the co-reactant by itself, from the clean face, goes on depositing its own metal", "325 to 475 °C": "the cycles deposit an excess of the co-reactant's metal; the co-reactant by itself, from the clean face, goes on depositing its own metal", "500 to 600 °C": "the cycles deposit an excess of the co-reactant's metal, off the film's composition; the co-reactant by itself, from the clean face, goes on depositing its own metal", "625 to 650 °C": "the cycles deposit an excess of the co-reactant's metal, off the film's composition; a dose converts or removes nearly all of the main solid within reach, so the amounts may depend on that assumed depth; the co-reactant by itself, from the clean face, goes on depositing its own metal"}, "°C": [100, 150, 200, 250, 300, 350, 400], "Ru in a cycle": [0, 0, 0, 0, 0, 0, 0], "Al in a cycle": [0, 0.095, 6.6, 120, 1400, 10000, 51000], "Ru from the precursor alone, with no sink for its carbon": [0, 0, 0, 0.0054, 0.02, 0.0057, 0], "Ru from the precursor alone, if its residues can form solids, and its carbon graphite, with no barrier": [0, 0, 0, 0.0054, 0.02, 0.0057, 0], "atoms from AlH3(N(CH3)3) alone, in one dose after a long exposure of the clean face": [0, 0.15, 6.0, 120, 1400, 10000, 51000], "still_changing_in_the_last_cycle": "175 °C", "C left in broken ligands by its first dose": [0, 0, 0, 0, 0, 0, 0], "at_175_°C_where_the_cycles_give_no_growth": {"left_on_each_nm2": {"Al*": 4.9, "H*": 4.5, "AlH3*": 3.1, "Ru(CO)3*": 3.0}}}, "rev-vdW-DF2, if every adsorbate crowds every other": {"50 to 150 °C": "no growth of RuAl, with solid C favoured", "175 to 275 °C": "no growth of RuAl, with solid C favoured; the co-reactant by itself, from the clean face, goes on depositing its own metal", "300 to 325 °C": "no growth of RuAl, with solid Al2O3 favoured; the co-reactant by itself, from the clean face, goes on depositing its own metal", "350 °C": "the cycles deposit an excess of the co-reactant's metal, off the film's composition, with solid Al2O3 favoured; the co-reactant by itself, from the clean face, goes on depositing its own metal", "375 °C": "the cycles deposit an excess of the co-reactant's metal, off the film's composition, with solid Al2O3 favoured; a dose converts or removes nearly all of the main solid within reach, so the amounts may depend on that assumed depth; the co-reactant by itself, from the clean face, goes on depositing its own metal", "400 to 425 °C": "the cycles deposit an excess of the co-reactant's metal, off the film's composition; a dose converts or removes nearly all of the main solid within reach, so the amounts may depend on that assumed depth; the co-reactant by itself, from the clean face, goes on depositing its own metal", "450 to 475 °C": "the cycles deposit an excess of the co-reactant's metal, off the film's composition, with solid Al2O3 favoured; the co-reactant by itself, from the clean face, goes on depositing its own metal", "500 °C": "the cycles deposit an excess of the co-reactant's metal, off the film's composition; the co-reactant by itself, from the clean face, goes on depositing its own metal", "525 to 625 °C": "the cycles deposit an excess of the co-reactant's metal, off the film's composition; a dose converts or removes nearly all of the main solid within reach, so the amounts may depend on that assumed depth; the co-reactant by itself, from the clean face, goes on depositing its own metal", "650 °C": "unlimited growth, off the film's composition; a dose converts or removes nearly all of the main solid within reach, so the amounts may depend on that assumed depth; the co-reactant by itself, from the clean face, goes on depositing its own metal"}, "rev-vdW-DF2, if a metal atom can join or leave the film with one halogen, as at a kink": {"50 to 125 °C": "no growth of RuAl, with solid C favoured", "150 °C": "no growth of RuAl, with solid C favoured; the co-reactant by itself, from the clean face, goes on depositing its own metal", "175 °C": "the cycles deposit an excess of the co-reactant's metal, with solid C favoured; the co-reactant by itself, from the clean face, goes on depositing its own metal", "200 to 375 °C": "the cycles deposit an excess of the co-reactant's metal, with solid Al2O3 favoured; the co-reactant by itself, from the clean face, goes on depositing its own metal", "400 to 475 °C": "the cycles deposit an excess of the co-reactant's metal, off the film's composition, with solid Al2O3 favoured; the co-reactant by itself, from the clean face, goes on depositing its own metal", "500 °C": "the cycles deposit an excess of the co-reactant's metal, off the film's composition; the co-reactant by itself, from the clean face, goes on depositing its own metal", "525 to 650 °C": "the cycles deposit an excess of the co-reactant's metal, off the film's composition; a dose converts or removes nearly all of the main solid within reach, so the amounts may depend on that assumed depth; the co-reactant by itself, from the clean face, goes on depositing its own metal"}}, "one_simulated_cycle": {"about": "Cycle 71 of rev-vdW-DF2's simulation at 400 °C, on each nm². Only the largest amounts are given.", "doses": [{"dose": "[RuCl2(CO)3]2", "gases_given_off_less_taken_up": {"AlCl(g)": 0.32, "CO(g)": 0.29, "RuCl2(CO)3(g)": -0.16, "AlCl3(g)": 0.0085, "[RuCl2(CO)3]2(g)": -0.0076}, "left_after_its_purge": {"Al*": 8.5, "Ru(CO)2*": 2.8, "Ru(CO)*": 1.3}, "change_in_solids": {"Al(s)": -0.55, "RuAl6(s)": 0.037}}, {"dose": "AlH3(N(CH3)3)", "gases_given_off_less_taken_up": {"AlH3(N(CH3)3)(g)": -430000, "N(CH3)3(g)": 430000, "AlH3(g)": 300000, "H2(g)": 190000, "CO(g)": 0.12, "H2O(g)": 0.11, "CH4(g)": 0.11}, "left_after_its_purge": {"Al*": 8.6, "Ru(CO)2*": 2.7, "Ru(CO)*": 1.3}, "change_in_solids": {"Al(s)": 120000, "RuAl6(s)": 0.063}}]}, "simulated_window_up_to_400_°C": {"rev-vdW-DF2": "none", "r²SCAN+rVV10": "none", "optB88-vdW": "none", "RPBE": "none", "agreement": "No functional has one.", "rev-vdW-DF2, if every adsorbate crowds every other": "none", "rev-vdW-DF2, if the steps whose tops weren't found have no barrier": "none", "rev-vdW-DF2, if a metal atom can join or leave the film with one halogen, as at a kink": "none"}}